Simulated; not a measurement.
{"what": "The least recoil energy that knocks SiI off a surface, as in sputtering and in the ion step of plasma atomic layer etching", "surface": "Si(100)-(2×1), with one H on each dimer atom, then modified (H replaced by I: 2 in the cell, or 1.7 per nm²)", "kick": "It's given to the group SiI, led by its Si, along the outward normal. All its atoms get the same velocity, whereas a real collision usually hits one. Of a recoil of the Si alone, only 18% would be the motion of the group as a whole, so its threshold could be quite different.", "series": "Other records change the material, its ending, the modifier, its coverage, the kicked atoms or the angle.", "method": "Born–Oppenheimer molecular dynamics in plane-wave PAW DFT, with r²SCAN in VASP, a cutoff of 400 eV and no dipole correction. It has a shifted 2×2 mesh, Gaussian smearing of 0.08 eV, whose free energy it follows, and the PAW files H, I and Si.", "search": "The kicked atoms are given one common velocity, and the rest start still, at 0 K. Velocity Verlet moves them on VASP's forces, with no thermostat and a time step that keeps each move under about 0.1 Å. As bonds stretch, the electrons are solved again from spin-polarised starts, and a lower state is taken. A trial near the threshold then goes back to about where that state became the lower. The energy that it still gains is added to the outward motion of the kicked atoms and their ligands. A trial ends once the leading atom has turned back, or has come clear, with whatever it carries, by 2.5 Å more than the covalent radii's sum and at least 4 Å, or by 0.8 Å less once it's over the whole slab and pulled by under 0.2 eV/Å. One that does neither in 1.6 ps or 700 steps, or that nears the slab's next image, counts as not leaving. One that is clear counts as leaving if it has energy to spare. That is its kinetic energy along the normal, less the binding that remains and the numerical drift of the total energy, of which a hot molecule, or one with atoms that weren't kicked, is charged only its rise's share. The binding comes from the slab and the fragment calculated apart, each neutral and as it stands. Kicks are tried until one that takes it off and one that doesn't lie within 6%. That assumes that a stronger kick never does less, which can fail where the atom runs into others or can take them with it. Where that seemed likely, a weaker kick was tried too.", "limits": "This is one site and one direction, and counts only the first flight. What leaves is taken to be neutral, and the electrons stay in their lowest state that was found. Their total spin is free to change, which a real flight may be too quick for, and would then cost more. There are no vibrations, which would spread the threshold, and no spin–orbit coupling, which would lower it for a heavy open-shell atom. It isn't the ion energy at which sputtering begins, since an ion passes on only part of its energy, and that has to be turned outwards.", "check_against_measurements": "Three thresholds in r²SCAN were checked against electron-beam damage. A threshold's largest part is the energy to free an atom, which was checked by 24 elements' cohesive energies, without zero-point or spin–orbit terms. In r²SCAN those are a mean of 0.36 eV (6%) off, and the differences between elements 0.51 eV (25%), of which 94% have the right sign. The three thresholds meet the marks that were set beforehand, but those differences miss theirs, of 20%, so a comparison between elemental solids is rough. Si's own cohesive energy is 4.67 eV, 0.2% over its sublimation enthalpy at 298 K (CODATA, 1989). Its bonds to other elements weren't checked.", "slab": "H₂₂I₂Si₅₆, over 118 Å². The slab was cut from the bulk crystal, with 7 atomic layers and an H-capped back. The lowest 2 layers and their H are held. Of the surface before its modification: This is the flat monohydride, whereas a wafer that was last cleaned in HF is rougher and richer in H. The modified layer is the lowest, in r²SCAN+rVV10 in our DFT code, of those that learned potentials proposed after 5,309 trial structures. A plasma leaves a layer that is less ordered, and often thicker. Its lattice is r²SCAN+rVV10's, from our DFT code. Its free atoms were relaxed in r²SCAN in VASP, to a largest force of 0.03 eV/Å.", "threshold_in_r²SCAN": {"eV": 30.4, "between_eV": [29.58, 31.24], "found": "as the middle of those two kicks, to within 2.7%", "the_Si_leaves_just_above_it_as": "Si"}, "doubts": ["Some of these results are doubtful; see the notes after them."], "the_kicked_atoms": {"about": "In r²SCAN, before the kick. Bonds are judged by distance, up to 1.25 times the covalent radii's sum, but none is counted between a compound's cations, and only one for an H on a non-metal. Bader's charges scatter by about 0.1 e between like atoms, and divide a bond between the host's own atoms unreliably.", "kicked_mass_Da": 155.0, "depth_of_the_Si_under_the_highest_atom_Å": 2.28, "bonds_to_the_rest_Å": {"Si–Si": [2.35, 2.35, 2.41]}, "bonds_within_the_group_Å": {"Si–I": [2.48]}, "Bader_charges_e": {"the_kicked_Si": 0.34, "the_whole_group": -0.19, "mean_of_the_atoms_that_hold_it": {"Si": 0.25}}, "the_slab's_gap_on_these_k_points_eV": 1.69}, "frozen_removal_energy": {"about": "The energy to take the kicked atoms far away with every atom frozen, theirs and the slab's, as single points on the r²SCAN structure. The slab and the free atoms are each neutral, and each the lowest that a few starting spins led to. The other methods start from r²SCAN's electronic states, and only rVV10 has long-range dispersion. Nothing relaxes, so it's more than a desorption energy.", "eV": {"r²SCAN": 6.42, "r²SCAN+rVV10": 6.7, "PBEsol": 6.44, "RPBE": 5.64, "HSE06": 6.5}, "the_methods": "agree that it costs energy", "spread_eV": 1.06, "spread_%_of_r²SCAN's": 16.5, "moments_in_r²SCAN_μB": {"free SiI": 1, "the slab that is left": 1.0}}, "tests_of_the_method": {"The frozen removal energy in r²SCAN on a Γ-centred 3×3 mesh": {"eV": 6.42, "difference_eV": 0.0, "difference_%": 0.0}, "The frozen removal energy in r²SCAN with harder or semicore PAW files at 600 eV": {"eV": 6.42, "difference_eV": 0.0, "difference_%": 0.0}}, "structure": {"about": "In Å, with atoms counted from 0.", "cell": [[10.872, 0.0, 0.0], [0.0, 10.872, 0.0], [0.0, 0.0, 25.2]], "symbols": ["Si", "Si", "Si", "Si", "Si", "Si", "Si", "Si", "Si", "Si", "Si", "Si", "Si", "Si", "Si", "Si", "H", "H", "H", "H", "H", "H", "H", "H", "H", "H", "H", "H", "H", "H", "H", "H", "Si", "Si", "Si", "Si", "Si", "Si", "Si", "Si", "Si", "Si", "Si", "Si", "Si", "Si", "Si", "Si", "Si", "Si", "Si", "Si", "Si", "Si", "Si", "Si", "Si", "Si", "Si", "Si", "Si", "Si", "Si", "Si", "Si", "Si", "Si", "Si", "Si", "Si", "Si", "Si", "H", "H", "I", "H", "I", "H", "H", "H"], "positions": [[5.436, 5.436, 2.928], [8.154, 8.154, 2.928], [5.436, 0.0, 2.928], [8.154, 2.718, 2.928], [0.0, 5.436, 2.928], [2.718, 8.154, 2.928], [0.0, 0.0, 2.928], [2.718, 2.718, 2.928], [9.513, 6.795, 4.287], [1.359, 9.513, 4.287], [9.513, 1.359, 4.287], [1.359, 4.077, 4.287], [4.077, 6.795, 4.287], [6.795, 9.513, 4.287], [4.077, 1.359, 4.287], [6.795, 4.077, 4.287], [4.63, 4.63, 2.006], [6.242, 6.242, 2.006], [7.348, 7.348, 2.006], [8.959, 8.959, 2.006], [4.632, 10.068, 2.0], [6.239, 0.804, 2.0], [7.35, 1.914, 2.0], [8.957, 3.522, 2.0], [0.804, 6.239, 2.0], [10.068, 4.632, 2.0], [3.522, 8.957, 2.0], [1.914, 7.35, 2.0], [0.806, 0.806, 2.006], [10.066, 10.066, 2.006], [1.912, 1.912, 2.006], [3.524, 3.524, 2.006], [8.177, 5.412, 5.643], [0.023, 8.131, 5.64], [8.131, 0.023, 5.644], [10.848, 2.741, 5.644], [2.695, 5.459, 5.644], [5.412, 8.177, 5.644], [2.741, 10.848, 5.642], [5.459, 2.695, 5.64], [1.357, 6.797, 7.082], [4.076, 9.513, 7.086], [1.36, 1.358, 6.916], [4.078, 4.075, 6.916], [6.795, 6.794, 6.915], [9.514, 9.511, 6.916], [6.792, 1.361, 7.082], [9.511, 4.078, 7.086], [-0.004, 5.442, 8.484], [2.712, 8.157, 8.484], [0.005, -0.004, 8.231], [2.722, 2.713, 8.232], [5.44, 5.432, 8.231], [8.157, 8.149, 8.232], [5.432, 0.006, 8.484], [8.148, 2.721, 8.484], [4.14, 6.709, 9.711], [6.88, 9.449, 9.711], [4.0, 1.437, 9.735], [6.715, 4.153, 9.734], [9.436, 6.873, 9.734], [1.279, 9.589, 9.734], [9.575, 1.273, 9.711], [1.445, 4.013, 9.711], [3.224, 4.929, 10.956], [5.943, 7.645, 10.894], [2.212, 0.504, 10.952], [4.927, 3.226, 10.956], [7.648, 5.94, 10.952], [10.362, 8.662, 10.956], [8.659, 10.365, 10.956], [0.508, 2.209, 10.894], [7.991, 5.595, 12.358], [8.268, 10.756, 12.338], [5.259, 8.329, 13.178], [2.556, 0.159, 12.358], [-0.176, 2.893, 13.178], [5.306, 2.846, 12.347], [2.832, 5.32, 12.338], [10.741, 8.282, 12.347]], "held_atoms": [0, 1, 2, 3, 4, 5, 6, 7, 8, 9, 10, 11, 12, 13, 14, 15, 16, 17, 18, 19, 20, 21, 22, 23, 24, 25, 26, 27, 28, 29, 30, 31], "kicked_atoms": [65, 74], "direction_of_the_kick": [0, 0, 1], "moves_of_over_0.2_Å_by_the_end_of_the_trial_at_31.24_eV": {"Si 45": [-0.08, -0.08, 0.17], "Si 48": [-0.07, 0.03, 0.22], "Si 52": [0.12, 0.11, 0.25], "Si 53": [-0.11, -0.12, 0.25], "Si 55": [-0.03, 0.07, 0.21], "Si 56": [0.2, 0.36, 0.11], "Si 57": [-0.35, -0.2, 0.1], "Si 59": [0.09, 0.1, 0.34], "Si 60": [-0.1, -0.09, 0.34], "Si 64": [0.17, 0.23, 0.05], "Si 65": [0.36, -0.36, 4.46], "Si 68": [0.23, -0.23, 0.64], "Si 70": [-0.23, -0.17, 0.05], "H 72": [0.38, -0.37, 0.55], "H 73": [-0.15, -0.15, 0.06], "I 74": [0.13, -0.13, 6.01], "H 78": [0.15, 0.16, 0.06]}}, "notes_on_the_results": {"doubts": ["So the kick that the Si needs doesn't show how strongly it's held."]}, "run_times": ["r²SCAN relaxation in VASP (80 atoms): 240 s on 32 vCPUs (AMD EPYC).", "single point in VASP (r²SCAN), 8 runs (78 to 80 atoms): 61 to 600 s each on 32 vCPUs (AMD EPYC).", "single points of a free atom or molecule in VASP, in several spin states (r²SCAN), 4 runs (1 to 2 atoms): 33 to 144 s each on 16 vCPUs (AMD EPYC).", "a leg of a r²SCAN trajectory in VASP, 14 runs (80 atoms): 1,346 to 4,849 s each on 32 vCPUs (AMD EPYC, Intel Xeon).", "single points in VASP (r²SCAN, r²SCAN+rVV10, PBEsol, RPBE), 2 runs (78 to 80 atoms): 169 to 346 s each on 32 vCPUs (AMD EPYC, Intel Xeon).", "single points of a free atom or molecule in VASP, in several spin states (r²SCAN, r²SCAN+rVV10, PBEsol, RPBE) (2 atoms): 70 s on 16 vCPUs (AMD EPYC).", "r²SCAN single point in VASP, with Bader's charges by critic2 (80 atoms): 109 s on 32 vCPUs (Intel Xeon).", "single points in VASP (r²SCAN, HSE06), 2 runs (78 to 80 atoms): 515 to 743 s each on 32 vCPUs (AMD EPYC, Intel Xeon).", "single points of a free atom or molecule in VASP, in several spin states (r²SCAN, HSE06) (2 atoms): 56 s on 16 vCPUs (AMD EPYC)."]}